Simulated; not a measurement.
{"formula": "Ba2CeInS5", "space_group": "Cmc2_1", "property": "altermagnetism and spin splitting", "method": {"name": "r²SCAN+rVV10", "program": "dft", "known_error": "Its classing of a given order agreed with a second analysis for all 137 antiferromagnets in our tests, so it is as sure as the calculated order and structure."}, "notes": ["These values belong to the calculated collinear order, which may well not be the real one, and another order would have others.", "The remaining notes are on the crystal's structure and ground state.", "r²SCAN leaves the 4f electron of trivalent Ce at the Fermi level, which can make an insulator a metal. A partly filled 4f shell has several states in r²SCAN, and a calculation can end in one that is up to 0.1 eV per atom above the lowest.", "Beside the open 4f shell of trivalent Ce, Eu or Yb, the gap in r²SCAN+rVV10 usually opens at the 4f levels, and was 4 to 8 times too narrow in our tests on five oxides.", "r²SCAN+rVV10 can choose the wrong magnetic order, or give one to a crystal that really has none."], "caution": "The crystal's structure or ground state is in some doubt; see the notes after the results.", "structure": {"cell": {"a": 4.213, "b": 18.107, "c": 12.894}, "sites": [["Ba", "4a", 0, 0.1128, 0], ["Ba", "4a", 0, 0.1319, 0.3695], ["Ce", "4a", 0, 0.2113, 0.6659], ["In", "4a", 0, 0.4549, 0.2417], ["S", "4a", 0, 0.0467, 0.6355], ["S", "4a", 0, 0.2888, 0.0213], ["S", "4a", 0, 0.3194, 0.3141], ["S", "4a", 0, 0.3627, 0.6823], ["S", "4a", 0, 0.4934, 0.9138]], "relaxed_in": "r²SCAN+rVV10", "starting_structure": "a calculated one from the Alexandria database"}, "values": {"is_altermagnet": false, "largest_spin_moment_within_a_sphere_μB": 0.98, "best_other_order_less_best_altermagnet_meV_per_magnetic_atom": -1.0}, "ground_state": {"method": "r²SCAN+rVV10", "program": "dft", "energy_above_hull_meV_per_atom": 7, "magnetic_order": "antiferromagnetic", "kind_of_order_is_decided_in_this_method": false}, "notes_on_the_results": {"notes": ["In the calculated order, spins are opposed in all of the Ce–Ce pairs at 4.21 Å. The real crystal's pattern can be another.", "It isn't an altermagnet, since a translation takes one spin's atoms to the other's, which makes the two spins' bands the same at every k-point. Of the orders that were searched, the best altermagnet lies 1 meV per Ce higher. That compares the best order of each sort on the structure and k-points of the search's rougher runs, and so leaves out what each gains by relaxing.", "The remaining notes are on the crystal's structure and ground state.", "Started from a learned potential's guess instead, DFT relaxes the crystal into another form, with space group Cmc2_1 and 27.24 Å³ per atom, which is 3 meV per atom lower.", "The magnetic order is undecided, since the lowest states are too close to rank with confidence."]}}